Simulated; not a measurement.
{"formula": "TlIrBr6", "space_group": "C2/m", "property": "lattice thermal conductivity", "of": {"temperature_K": 600}, "method": {"name": "the phonons' Boltzmann equation by relaxation times, with three-phonon and isotope scattering, and wave-like tunnelling between branches, on forces from r²SCAN+rVV10", "program": "The DFT code and phono3py 4.13, with our own scripts for the force constants", "known_error": "In our tests near 300 K, some in PBEsol, crystals that were too anharmonic for this method or had imaginary modes came out at 0.3 to 4 times the measured value."}, "notes": ["The crystal is taken as perfectly ordered, and any mixing of its elements on one kind of site, as in a solid solution, would usually lower the conductivity, and greatly if their masses differ widely.", "An element's sites are numbered in the order in which the structure lists them.", "Wavevectors q are in the reciprocal axes of the conventional cell.", "The vibrations are calculated without spin–orbit coupling, which can shift them with such heavy atoms."], "caution": "Some of these results are doubtful; see the notes after them.", "values": {"conductivity_W_per_m_K": null}, "structure": {"cell": {"a": 8.193, "b": 9.98, "c": 7.038, "beta": 112.67}, "sites": [["Tl", "2a", 0, 0, 0], ["Ir", "2c", 0, 0, 0.5], ["Br", "4i", 0.2649, 0, 0.4105], ["Br", "8j", 0.1264, 0.1726, 0.7711]], "relaxed_in": "r²SCAN+rVV10", "starting_structure": "a calculated one from the Alexandria database"}, "ground_state": {"method": "r²SCAN+rVV10", "program": "dft", "energy_above_hull_meV_per_atom": 53, "magnetic_order": "none"}, "notes_on_the_results": {"notes": ["The conductivity isn't settled, since the fitted force constants give imaginary phonons, among them one of 7i cm⁻¹ at q = (0, 1/2, 0) (in the Brillouin zone of C2/m), with 79% of its kinetic energy on Br (54% on Br2 and 25% on Br1), 11% on Tl and 10% on Ir, which may be the fit's error or a real instability.", "With the imaginary modes simply left out, phono3py gives 0.30 W/(m K) at 600 K, as a mean over directions, with principal values from 0.13 to 0.63. That is by relaxation times and tunnelling, and without four-phonon scattering. It may be far off, and counts as no value. In our test in DFT, five real crystals with modes of up to 110i cm⁻¹ came out at 0.3 to 1.9 times their measured conductivities.", "Its harmonic spectrum, by frozen waves, leaves it unsettled whether any mode is imaginary. The lowest came out at 5i cm⁻¹ at q = (0, 1/2, 0).", "The remaining notes are on the crystal's structure and ground state.", "In our tests on compounds of Rh, Ir, Pd, Pt or Au with oxygen or a halogen, so narrow a gap in r²SCAN+rVV10 was typically 45 to 65% narrower than HSE06's, which may itself be too wide."]}, "run_times": {"this_property": ["Drawing of randomly displaced supercells: 1 s on 4 vCPUs (Intel Xeon).", "r²SCAN+rVV10 single point, 152 runs: from 4 s (24 atoms, 12 k-points) to 22 s (40 atoms, 9 k-points) on 16 vCPUs, summing to 24 min.", "r²SCAN+rVV10 single point, 30 runs (24 atoms): from 9 s (6 k-points) to 41 s (2×2×2 k-mesh) on 4 vCPUs, summing to 11 min.", "r²SCAN DFPT permittivity and Born charges with their ground state (8 atoms, 100 k-points, further k-points of its own for the field's response): 42 s on 16 vCPUs (Intel Xeon).", "phono3py, harmonic phonons, after a fit of force constants to given forces (8 atoms, 1,386 q-points): 51 s on 16 vCPUs (AMD EPYC).", "phono3py, phonon Boltzmann transport by relaxation times with three-phonon scattering, after a fit of force constants to given forces (8 atoms, 1,386 q-points): 4.9 min on 16 vCPUs (AMD EPYC).", "Together these used 8.9 vCPU-hours."]}}